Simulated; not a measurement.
{"formula": "Pd5GaAs", "space_group": "P4/mmm", "property": "surface energy and work function", "of": {"face": "(1 1 2)", "termination": "2 Pd, with PdGaAs at 0.12 Å beneath it as cut"}, "method": {"name": "r²SCAN on a slab", "program": "dft", "known_error": "In our r²SCAN tests, work functions were 0.2 eV too low on average and up to 0.7 (37 faces of 16 crystals), and five elements' mean surface energies within 21% of measurement; compounds' are untested."}, "notes": ["The surface stress is rough: in our test on one face of a metal, it went from 0.8 to 1.9 N/m with the mesh and the thickness.", "The cut breaks 20.1 Pd–Pd (2.76 to 3.05 Å), 12.1 Pd–Ga (2.76 to 2.80 Å) and 8.1 Pd–As (2.50 Å) bonds per nm², for the two new faces together.", "The slab is bare and stoichiometric. A learned potential (PET-OMat) chose its cut and starting positions, from which r²SCAN relaxed it. A reconstruction may have been missed, and no other thickness was tried."], "values": {"surface_energy_J_per_m2": 1.29, "work_function_eV": 4.8, "tensile_surface_stress_averaged_over_directions_N_per_m": 1.5, "outer_atoms_move_out_from_slab_middle_A": {"Pd": -0.14}}, "structure": {"cell": {"a": 3.957, "c": 6.889}, "sites": [["Pd", "1a", 0, 0, 0], ["Pd", "4i", 0, 0.5, 0.2786], ["Ga", "1c", 0.5, 0.5, 0], ["As", "1b", 0, 0, 0.5]], "relaxed_in": "r²SCAN", "starting_structure": "a calculated one from the Materials Project", "slab": {"atoms": 35, "thickness_A": 10.9, "surface_cell": {"a": 5.6, "b": 8.87, "gamma": 90.0}}}, "ground_state": {"method": "r²SCAN", "program": "dft", "energy_above_hull_meV_per_atom": 0, "magnetic_order": "none"}, "run_times": {"this_property": ["The learned potential PET-OMat, first guess at the structure, which DFT may not use (7 atoms): 8 s on 4 vCPUs (Intel Xeon).", "The learned potential PET-OMat, screening and relaxations of candidate slabs, 3 runs (at most 112 atoms): from 45 s (1 face) to 3.3 min (13 faces) on 16 vCPUs, summing to 5.1 min.", "r²SCAN relaxation in a fixed cell, 5 runs (cell with vacuum, 4 steps): from 17 s (14 atoms, 100 k-points) to 1.7 min (56 atoms, 30 k-points) on 16 vCPUs (AMD EPYC), summing to 4.0 min.", "r²SCAN single point, 6 runs: from 17 s (14 atoms, 10×10×10 k-mesh) to 1.8 min (56 atoms, 56 k-points, cell with vacuum) on 16 vCPUs (AMD EPYC), summing to 5.3 min.", "r²SCAN single point, 4 runs: from 44 s (7 atoms, 1,960 k-points) to 70 s (14 atoms, 196 k-points, cell with vacuum) on 4 vCPUs (AMD EPYC), summing to 3.8 min.", "Together these used 4.1 vCPU-hours.", "These runs were for 5 cuts of its faces together."]}}